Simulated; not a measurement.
{"formula": "BaYFe2O5", "space_group": "P4/mmm", "property": "relaxed structure and formation energy", "method": {"name": "r²SCAN+U (U = 2.5 eV on Fe)", "program": "dft", "known_error": "On oxides and halides with a U in our tests, it missed measured formation enthalpies by 0.03 eV per atom and volumes by 1% on average. Its competing phases and elements may have used any of our builds. Put on one zero, their energies agreed within 0.13 meV per atom in nine of ten, but about one magnetic run in fifty ended in another state."}, "notes": ["A learned potential took the relaxation's first steps, and DFT finished it. No distortion of lower symmetry was looked for, except any that an order of spins or orbitals brings, so the crystal may be unstable against one.", "The hull is built from a list of measured and predicted phases of these elements, in the same method. Most of those were relaxed by a learned potential and then loosely by DFT, which in a few left the potential's cell as it was.", "The energies of the metals with a U, and of O₂, F₂ and Cl₂, each have a shift that is fitted to measured formation enthalpies.", "A label such as O1 counts that element's sites, in the structure's order.", "The formation energy is relative to bcc Ba, hcp Y (ferromagnetic in r²SCAN, unlike the real metal; the moments lower that metal by about 40 meV per Y atom), Fe's fitted energy and O₂'s fitted energy.", "The relaxed crystal is itself among the listed phases, one from the Materials Project.", "Its gap is called direct or indirect in the zone of the magnetic cell, which is twice as large as the crystal's primitive cell and folds its bands.", "In our tests on oxides, the gap in r²SCAN with a U missed measured ones by 0.5 eV on average, and was about as often too wide as too narrow.", "r²SCAN+U can choose the wrong magnetic order, or give one to a crystal that really has none."], "caution": "Some of these results are doubtful; see the notes after them.", "values": {"formation_energy_eV_per_atom": -2.594, "energy_above_hull_meV_per_atom": 36, "band_gap_eV": 1.0, "gap_is_direct": false, "least_direct_gap_eV": 1.03, "density_g_per_cm3": 6.02, "volume_Å3_per_atom": 12.82, "magnetic_order": "antiferromagnetic", "kind_of_order_is_decided_in_this_method": true, "net_moment_μB_per_formula_unit": 0.0, "dimensions_of_bonding": 3, "is_polar": false, "nearest_neighbours_Å": {"Fe–O": 1.99, "Y–O": 2.42, "Ba–O": 2.78}, "neighbours": {"Ba": "12 O (4 at 2.78 and 8 at 3.05 Å) [BaO₁₂ cuboctahedron]", "Y": "8 O at 2.42 Å [YO₈ cube]", "Fe": "5 O (4 at 1.99 and 1 at 2.03 Å) [FeO₅ square pyramid]", "O1": "2 Fe at 2.03 Å (180° apart) and 4 Ba at 2.78 Å", "O2": "2 Fe at 1.99 Å (163° apart), 2 Y at 2.42 Å and 2 Ba at 3.05 Å"}, "shortest_distances_of_other_pairs_Å": {"Y–Fe": 3.26, "Fe–Fe": 3.39, "Ba–Fe": 3.44, "Ba–Y": 3.73, "Ba–Ba": 3.93, "Y–Y": 3.93}, "lowest_mixture_of_other_formulas": [{"formula": "BaYFeO4", "space_group": "Pnma", "share_of_atoms": 0.518, "formation_energy_eV_per_atom": -2.96, "structure_is_from": "the Materials Project"}, {"formula": "BaFe2O4", "space_group": "Cmc2_1", "share_of_atoms": 0.259, "formation_energy_eV_per_atom": -2.172, "structure_is_from": "the Materials Project"}, {"formula": "YFeO3", "space_group": "Pnma", "share_of_atoms": 0.185, "formation_energy_eV_per_atom": -2.871, "structure_is_from": "the Materials Project"}, {"formula": "Fe", "share_of_atoms": 0.037}], "energy_above_that_mixture_meV_per_atom": 36}, "measured": ["Measured at an unlisted temperature, in space group Pmma: a = 8.016 Å, b = 3.852 Å and c = 7.554 Å (Woodward and Karen, Inorganic Chemistry, 2003; COD 4313204). The relaxed volume is 1.1% smaller. The relaxed crystal is more symmetric than the measured one: its cell's shape differs by strains of up to 2.4%, and its atoms are displaced by up to 0.12 Å. The measured crystal has twice as many atoms in its primitive cell.", "The measured Néel temperature is 425 K (quoted by Chang et al., arXiv:cond-mat/0702181, 2007).", "The measured magnetic order is antiferromagnetic, for the crystal whose published structure has space group Pmma (quoted by Chang et al., arXiv:cond-mat/0702181, 2007).", "A real order can be non-collinear, or repeat over a longer distance than any of the few arrangements that are calculated.", "Measured: volume 12.94 Å³/atom (diffraction).", "Measured: volume 12.95 Å³/atom (diffraction)."], "structure": {"cell": {"a": 3.931, "c": 7.463}, "sites": [["Ba", "1a", 0, 0, 0], ["Y", "1b", 0, 0, 0.5], ["Fe", "2h", 0.5, 0.5, 0.2726], ["O", "1c", 0.5, 0.5, 0], ["O", "4i", 0, 0.5, 0.312]], "relaxed_in": "r²SCAN+U (U = 2.5 eV on Fe)", "before_relaxation": {"source": "a calculated one from the Materials Project", "space_group": "P4/mmm", "cell": {"a": 3.984, "c": 7.611}, "sites": [["Ba", "1a", 0, 0, 0], ["Y", "1b", 0, 0, 0.5], ["Fe", "2h", 0.5, 0.5, 0.2682], ["O", "1c", 0.5, 0.5, 0], ["O", "4i", 0, 0.5, 0.3136]]}}, "notes_on_the_results": {"notes": ["Through its 12 O, Ba shares faces with 4 Ba, 2 Y and 8 Fe, and corners with 4 Ba and 8 Y. Through its 8 O, Y shares faces with 2 Ba, edges with 4 Y and 8 Fe, and corners with 8 Ba. Through its 5 O, Fe shares faces with 4 Ba, edges with 4 Y, and corners with 5 Fe (Fe–O–Fe 163 to 180°).", "Another structure of this formula, one from the Materials Project in space group Pmma, lies 17 meV per atom below the crystal. That structure has a formation energy of −2.611 eV per atom and 13.0 Å³ per atom, and is listed with 18 atoms in its primitive cell. On its own mesh of k-points, that structure's gap is 1.5 eV in r²SCAN+U (a full calculation may find another magnetic order, and a gap that differs by about 1 eV).", "The lowest calculated mixture of competing phases rests on the fitted energy of Fe, with which that metal's compounds are usually off by 0.1 eV for each of its atoms, and seldom by over 0.3. Alloys and other metal-rich compounds of Fe are left out in r²SCAN+U, and one of them might lower the mixture.", "Occupations of the d shells' natural orbitals, out of 1 for each spin, with U = 2.5 eV on Fe: Fe, majority 1.00 × 3, 0.98 × 2 and minority 0.53, 0.24, 0.09 × 2, 0.08."]}, "run_times": {"relaxation_and_ground_state": ["The learned potential PET-OMat, first guess at the structure, which DFT may not use (9 atoms): 10 s on 4 vCPUs (AMD EPYC).", "r²SCAN+U single point, 17 runs: from 7 s (9 atoms, 216 k-points, light settings) to 31 s (18 atoms, 108 k-points, spin-polarised, light settings) on 4 vCPUs (AMD EPYC), summing to 4.5 min.", "r²SCAN+U single point, 4 runs (18 atoms, spin-polarised): from 10 s (144 k-points, light settings) to 12 s (200 k-points) on 16 vCPUs (AMD EPYC), summing to 44 s.", "r²SCAN+U search for the lowest filling of the orbitals (9 atoms, 32 k-points, spin-polarised, light settings): 22 s on 4 vCPUs (AMD EPYC).", "r²SCAN+U relaxation, 3 runs (spin-polarised, 5 steps): from 8 s (9 atoms, 384 k-points) to 18 s (18 atoms, 245 k-points) on 16 vCPUs (AMD EPYC), summing to 38 s.", "r²SCAN+U single point with band energies, 3 runs (18 atoms, 200 k-points, spin-polarised): from 12 s (bands at 17 k-points) to 19 s (bands at 40 k-points) on 16 vCPUs (AMD EPYC), summing to 50 s.", "Together these used 55 vCPU-minutes."]}}